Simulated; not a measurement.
{"formula": "In2GaBi", "space_group": "P4/mmm", "property": "plasma frequency and Fermi velocity", "method": {"name": "r²SCAN+rVV10", "program": "The DFT code and BoltzTraP2 26.3.1", "known_error": "In our tests on 28 metals, its plasma frequencies missed the measured ones by 13% in the median and were mostly too high, most of all in the magnets Fe and FeSn, at 1.7 and 2.6 times the measured."}, "notes": ["BoltzTraP2 interpolated the bands from 1224 irreducible k-points. The sums over the Fermi surface are at 300 K, without spin–orbit coupling. The plasma frequency is Drude's, unscreened. All electrons are taken to have one mean free path λ, which isn't calculated. Correlations that make electrons heavier are left out."], "values": {"plasma_frequency_eV": 8.39, "rms_fermi_velocity_1e5_m_per_s": 12.1, "resistivity_times_mean_free_path_1e-16_ohm_m2": 9.01, "lowest_plasma_frequency_eV": 7.69, "highest_plasma_frequency_eV": 8.71, "resistivity_times_mean_free_path_along_best_axis_1e-16_ohm_m2": 8.59, "resistivity_times_mean_free_path_along_worst_axis_1e-16_ohm_m2": 9.98}, "structure": {"cell": {"a": 4.509, "c": 5.063}, "sites": [["In", "2e", 0, 0.5, 0.5], ["Ga", "1a", 0, 0, 0], ["Bi", "1c", 0.5, 0.5, 0]], "relaxed_in": "r²SCAN+rVV10", "starting_structure": "a calculated one from the Alexandria database"}, "ground_state": {"method": "r²SCAN+rVV10", "program": "dft", "energy_above_hull_meV_per_atom": 132, "magnetic_order": "none"}, "notes_on_the_results": {"notes": ["The plasma frequency is 8.71 eV in the ab plane and 7.69 along c, with a root mean square of 8.39. On their own k-mesh, these sums have 0.48 states per eV and atom at the Fermi level.", "The resistivity times λ is 8.59 × 10⁻¹⁶ Ω m² in the ab plane and 9.98 along c, with a harmonic mean of 9.01."]}, "run_times": {"this_property": ["r²SCAN+rVV10 single point with band energies, 5 runs (4 atoms, 432 k-points): from 11 s (bands at 84 k-points) to 16 s (bands at 320 k-points) on 4 vCPUs (AMD EPYC), summing to 72 s.", "r²SCAN+rVV10 single point with band energies, 2 runs (4 atoms, 432 k-points): 8 s (bands at 462 k-points) and 11 s (bands at 1,224 k-points) on 16 vCPUs (AMD EPYC).", "BoltzTraP2, band interpolation and Boltzmann transport, 4 runs (4 atoms, 5 bands): from 10 s (84 irreducible k-points) to 19 s (1,224 irreducible k-points) on 4 vCPUs (Intel Xeon), summing to 52 s.", "Together these used 13 vCPU-minutes."]}}